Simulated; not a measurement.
{"formula": "MnTe6O13", "space_group": "R-3", "property": "band gap", "method": {"name": "HSE06, without phonons or spin–orbit coupling, but for the values that name the coupling", "program": "dft", "known_error": "In our tests on eight chalcogenides of divalent manganese, HSE06 missed the measured gap by 0.3 eV on average, and was about 1 eV too narrow in the one oxide."}, "notes": ["HSE06's band edges were sought on its k-mesh, at points where the ground state's bands lie at or near their edges, and where its own levels pointed to a narrower gap. So a place that symmetry doesn't fix is usually taken from those bands, and is only rough.", "Excitations within a partly filled d shell can absorb light far below this gap.", "That is with the moments along c, and is only an estimate, since a magnet's band edges may be other states in the two methods.", "Coordinates of k are in the reciprocal axes of the conventional cell.", "The remaining notes are on the crystal's structure and ground state.", "r²SCAN+U can choose the wrong magnetic order, or give one to a crystal that really has none."], "structure": {"cell": {"a": 10.28, "c": 19.419}, "sites": [["Mn", "6c", 0, 0, 0.2435], ["Te", "18f", 0.0604, 0.231, 0.9083], ["Te", "18f", 0.0839, 0.2372, 0.4032], ["O", "6c", 0, 0, 0.4098], ["O", "18f", -0.0006, 0.7481, 0.4461], ["O", "18f", 0.0492, 0.1962, 0.8141], ["O", "18f", 0.0537, 0.1816, 0.0711], ["O", "18f", 0.0884, 0.8819, 0.3077]], "relaxed_in": "r²SCAN+U (U = 1.7 eV on Mn)", "starting_structure": "a measured one from the Crystallography Open Database"}, "values": {"band_gap_eV": 3.52, "gap_type": "indirect, but nearly direct", "valence_top_at": "near k = (0, 0, 0.69)", "conduction_bottom_at": "zone-boundary point k = (0, 0, 1.5)", "least_direct_gap_eV": 3.55, "least_direct_gap_at": "near k = (0, 0, 1.2)", "band_gap_with_spin_orbit_eV": 3.47, "sizes_of_the_largest_moments_within_atomic_spheres_μB": {"Mn": 4.24}}, "ground_state": {"method": "r²SCAN+U", "program": "dft", "energy_above_hull_meV_per_atom": 0, "band_gap_eV": 2.68, "band_gap_with_spin_orbit_eV": 2.64, "magnetic_order": "antiferromagnetic"}, "notes_on_the_results": {"notes": ["At their nearest, the two edges' k-points lie 0.26 Å⁻¹ apart.", "The gap with spin–orbit coupling is HSE06's, less the 0.05 eV that the coupling takes from the gap in r²SCAN+U on this structure."]}, "run_times": {"this_property": ["HSE06 single point with band energies (40 atoms, 3×3×3 k-mesh, bands at 5 k-points, spin-polarised): 3.0 min on 32 vCPUs (AMD EPYC)."]}}